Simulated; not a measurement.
{"formula": "Ba5Ti2N6", "space_group": "P-1", "property": "lattice thermal conductivity", "of": {"temperature_K": 300}, "method": {"name": "the phonons' Boltzmann equation with three-phonon, four-phonon and isotope scattering, and wave-like tunnelling between branches, on forces from r²SCAN", "program": "The DFT code, phono3py 4.13 and FourPhonon 1.3, with our own scripts for the force constants", "known_error": "In our test of r²SCAN near 300 K on 44 crystals that are bonded in three dimensions, it lay typically 13% above single crystals' measured values and 50% above polycrystals', and one in ten was off by a factor of 2."}, "notes": ["The crystal is taken as perfectly ordered, and any mixing of its elements on one kind of site, as in a solid solution, would usually lower the conductivity, and greatly if their masses differ widely.", "The conductivity is a mean over directions, for the perfect lattice as it is at 0 K, whether or not that survives to this temperature.", "The force constants were fitted to the forces in 142 randomly displaced supercells, with Born charges found by perturbation theory with r²SCAN.", "The strongest bonds set the cubic forces' share, which says little of a loosely held atom.", "The carriers' medians are weighted by the heat that each mode carries, and that of the free path needn't be the product of the other two. These medians follow whichever modes still carry the heat, so more scattering can raise them.", "Branches are counted from the lowest at each wavevector.", "The phonons' mesh has 225 wavevectors, and a listed mode's share of the heat is that of all its equivalent wavevectors together. The modes nearest Γ also stand for the longer waves that the mesh misses, so their shares, and those of the lowest frequencies, depend on the mesh. The four-phonon rates are sampled at random, so the lifetime and share of a mode that is scattered mostly that way can be far off.", "Tunnelling between branches is in the conductivity, and is left out of the shares of the heat and of the medians.", "An element's sites are numbered in the order in which the structure lists them.", "Wavevectors q are in the reciprocal axes of the conventional cell.", "The remaining notes are on the crystal's structure and ground state.", "The gap in r²SCAN is typically 20 to 30% too narrow, by our tests."], "values": {"conductivity_W_per_m_K": 1.3, "conductivity_by_axis_W_per_m_K": {"a": 1.2, "b": 1.4, "c": 1.4}, "principal_conductivities_W_per_m_K": [1.1, 1.2, 1.4], "isotopically_pure_conductivity_W_per_m_K": 1.3, "conductivity_in_100_nm_grains_W_per_m_K": 1.1, "conductivity_by_axis_within_one_100_nm_grain_W_per_m_K": {"a": 0.99, "b": 1.1, "c": 1.1}, "frequency_below_which_heat_is_carried_in_100_nm_grains_cm-1": {"50%": 42, "90%": 356}, "percent_of_heat_by_the_lowest_three_branches_in_100_nm_grains": 55, "lattice_thermal_diffusivity_mm2_per_s": 0.73, "isochoric_heat_capacity_MJ_per_m3_K": 1.74, "heat_carriers": {"median_free_path_nm": 19, "median_speed_km_per_s": 2.1, "median_lifetime_ps": 8.4, "percent_of_heat_capacity_that_carries_half_the_heat": 0.49}, "frequency_below_which_heat_is_carried_cm-1": {"50%": 35, "90%": 286}, "percent_of_heat_by_frequency_cm-1": {"0 to 50": 66, "50 to 100": 14, "100 to 150": 4, "150 to 200": 2, "200 to 250": 2, "250 to 300": 2, "300 to 350": 1, "350 to 400": 3, "400 to 450": 2, "over 450": 3}, "percent_of_heat_by_branch": {"1": 22, "2": 27, "3": 16, "4": 3, "5": 2, "6": 2, "7 to 78": 29}, "modes_that_carry_the_most_heat": [{"branch": 3, "at": "q = (0, 1/5, −1/5)", "equivalent_wavevectors": 2, "frequency_cm-1": 42, "speed_km_per_s": 4.3, "lifetime_ps": 13, "percent_of_heat": 3.6}, {"branch": 2, "at": "q = (1/9, 0, 0)", "equivalent_wavevectors": 2, "frequency_cm-1": 16, "speed_km_per_s": 2.4, "lifetime_ps": 44, "percent_of_heat": 3.0}, {"branch": 1, "at": "q = (1/9, 0, 0)", "equivalent_wavevectors": 2, "frequency_cm-1": 14, "speed_km_per_s": 2.5, "lifetime_ps": 40, "percent_of_heat": 2.9}, {"branch": 2, "at": "q = (0, 0, 1/5)", "equivalent_wavevectors": 2, "frequency_cm-1": 20, "speed_km_per_s": 2.7, "lifetime_ps": 27, "percent_of_heat": 2.6}, {"branch": 2, "at": "q = (0, 1/5, 0)", "equivalent_wavevectors": 2, "frequency_cm-1": 21, "speed_km_per_s": 2.5, "lifetime_ps": 29, "percent_of_heat": 2.6}, {"branch": 3, "at": "q = (0, 0, 1/5)", "equivalent_wavevectors": 2, "frequency_cm-1": 31, "speed_km_per_s": 3.9, "lifetime_ps": 12, "percent_of_heat": 2.5}, {"branch": 2, "at": "q = (0, 1/5, −1/5)", "equivalent_wavevectors": 2, "frequency_cm-1": 21, "speed_km_per_s": 2.3, "lifetime_ps": 32, "percent_of_heat": 2.5}, {"branch": 3, "at": "q = (1/9, 0, 0)", "equivalent_wavevectors": 2, "frequency_cm-1": 26, "speed_km_per_s": 4.0, "lifetime_ps": 13, "percent_of_heat": 2.5}], "heat_capacity_weighted_anharmonic_linewidth_percent_of_frequency": 3.5, "cubic_forces_at_classical_thermal_displacements_percent_of_harmonic": 15, "four_phonon_percent_of_heat_carrying_phonons_scattering": 15, "tunnelling_percent_of_conductivity": 27}, "structure": {"cell": {"a": 6.546, "b": 9.455, "c": 9.835, "alpha": 106.36, "beta": 101.71, "gamma": 108.93}, "sites": [["Ba", "2i", 0.0369, 0.224, 0.047], ["Ba", "2i", 0.1588, 0.3626, 0.446], ["Ba", "2i", 0.1934, 0.4834, 0.8593], ["Ba", "2i", 0.2071, 0.9464, 0.3973], ["Ba", "2i", 0.4248, 0.0906, 0.8753], ["Ti", "2i", 0.4452, 0.6529, 0.3081], ["Ti", "2i", 0.469, 0.7426, 0.7081], ["N", "2i", 0.2331, 0.7453, 0.795], ["N", "2i", 0.2432, 0.6623, 0.1491], ["N", "2i", 0.2548, 0.1986, 0.6659], ["N", "2i", 0.2632, 0.0665, 0.1767], ["N", "2i", 0.3746, 0.7175, 0.4964], ["N", "2i", 0.4557, 0.4369, 0.2734]], "relaxed_in": "r²SCAN", "starting_structure": "a calculated one from the Materials Project"}, "ground_state": {"method": "r²SCAN", "program": "dft", "energy_above_hull_meV_per_atom": 0, "magnetic_order": "none"}, "notes_on_the_results": {"notes": ["The direction of the lowest principal value lies 25° from the normal to b and c.", "The conductivity would be 15% higher without four-phonon scattering, and unchanged in the relaxation-time approximation.", "Our own correction for the longest sound waves, which phono3py's mesh samples poorly, gives 14% of the conductivity.", "The grains' walls are taken to scatter every phonon. The conductivity in grains includes 0.34 W/(m K) of tunnelling, which was calculated again with the walls' scattering added to the modes' widths. The values by axis within one grain include tunnelling.", "Tunnelling isn't calculated again for the mean values without four-phonon scattering and with one isotope of each element, but is held at 0.34 W/(m K).", "By the fitted force constants, the lowest optical mode at Γ is 52 cm⁻¹, with 86% of its kinetic energy on Ba (49% on Ba3 and 16% on Ba5); and the lowest mode of the waves that double the cell, at q = (0, 1/2, 0), is 31 cm⁻¹, with 80% of its kinetic energy on Ba (25% on Ba1 and 15% on Ba2) and 16% on N. Under 40 cm⁻¹ the fit can be off by tens of cm⁻¹, and can hide a weak instability. A mode can be low because its atoms are heavy, so these shares needn't show which atom is held most loosely.", "A separate calculation of its harmonic spectrum, by frozen waves, found no imaginary mode at its own wavevectors."]}, "run_times": {"this_property": ["Drawing of randomly displaced supercells: 5 s on 4 vCPUs (AMD EPYC).", "r²SCAN single point, 73 runs: from 23 s (78 atoms, 4 k-points) to 8.9 min (130 atoms, 4 k-points) on 4 vCPUs, summing to 2.3 h.", "r²SCAN single point, 67 runs: from 11 s (78 atoms, 4 k-points) to 2.4 min (78 atoms, 18 k-points) on 16 vCPUs, summing to 32 min.", "r²SCAN single point, 6 runs: from 3 s (104 atoms, 4 k-points) to 5 s (130 atoms, 9 k-points) on one H100 GPU, summing to 22 s.", "r²SCAN DFPT permittivity and Born charges with their ground state (26 atoms, 36 k-points, further k-points of its own for the field's response): 6 s on one H100 GPU.", "phono3py and FourPhonon, phonon Boltzmann transport with three-phonon scattering and randomly sampled four-phonon processes, after a fit of force constants to given forces (26 atoms, 225 three-phonon q-points): 35 min on 16 vCPUs (AMD EPYC).", "Together these used 27 vCPU-hours and 27 s of an H100."]}}